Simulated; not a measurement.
{"material": "HfO2 with Ti on 9.38% of the cation sites, stress-free", "wanted": "its permittivity, stiffness and piezoelectric constants", "series": ["Fluorite oxides with 3 Ti on cation sites, in a cell of 32 formula units, stress-free: the host changes", "HfO2 with 3 X on cation sites, in a cell of 32 formula units, stress-free: the element X changes", "HfO2 with n Ti on cation sites, in a cell of 32 formula units, stress-free: the number n changes"], "method": "Plane-wave PAW DFT in our DFT code, at 0 K, in a neutral periodic cell of 32 formula units, Hf29Ti3O64, with a smooth cutoff centred at 570 eV (510 in HSE06). Structures were searched with the learned potential PET-MAD, and relaxed on the forces of r²SCAN+rVV10. The cations are in one fixed quasi-random arrangement. The search for the tetragonal phase leans against forms in which Hf and Zr lose their eighth bond, so such a form can lie lower. The cell's edges are relaxed and its angles held, but for the monoclinic one. Values in r²SCAN, PBEsol, LDA and HSE06 are each relaxed again in that functional, on its own lattice. Gaps are between the last filled and the first empty level on four k-points that include Γ, after a search for lower electronic states. Optical permittivities and Born charges are by perturbation theory, on k-points that our DFT code refines. The ions' harmonic response, the stiffness and the Berry phases are by finite differences on the k-point (¼, ¼, ¼), and in HSE06 on those four points.", "definitions": "Permittivities are relative and at fixed strain, stiffnesses are at fixed field, and piezoelectric constants are the proper ones. All are those of one domain, with no part from moving walls, hopping defects or a change of phase. Axes 1, 2 and 3 are x, y and z, which lie along or near each cell's a, b and c. In the polar phase a is the long axis, and c points along the polarisation as counted from the fluorite structure. The tetragonal phase has a cell like the fluorite's, and its fourfold axis is that of its largest shift, which is usually a. d33f is along c, with the plane across it clamped. A mean is a third of the trace. The effective polar frequency is that at which one vibration with all the Born charges' strength would give the ions' part of the permittivity. The shifts are means along axis 3, for a field or a strain along it, and linearity is tested only there. Coordinations are Hoppe's effective ones.", "known_errors": ["Mean errors of r²SCAN+rVV10 against measurements at room temperature, with marks that were set beforehand: monoclinic and polar fluorites' static permittivity, 17% on 4 values (mark 25%); bulk yttria-stabilised zirconia's static permittivity, 21% on 4 values (mark 20%) and 44% on 1 change with doping, which misses; doped tetragonal and cubic films' static permittivity, 41% on 6 values (mark 25%), which misses; yttria-stabilised zirconia's optical permittivity, 9% on 1 value (mark 10%).", "For HfO2 and its alloys alone, the sizes were off by these amounts: static permittivity −31 to +145% (8 values).", "For ZrO2 and its alloys alone, the sizes were off by these amounts: static permittivity −11 to +27% (6 values); optical permittivity +9% (1 value).", "Laboratories differ by up to about half on these permittivities. Stiffnesses, piezoelectric constants, strained films and uncompensated vacancies weren't checked against measurements.", "Against denser k-meshes, in one or two doped cells, the semilocal permittivities, stiffnesses and e33 moved by 0.2% at most, and the shears' e by under 2%, but the one k-point splits tetragonal HfO2's two equal principal values by up to 6%.", "In 16 polar cells VASP, along our DFT code's patterns of shifts, differed on average by 2.9% in the ions' part of ε33, 3.7% in e33 and 0.6% in C33.", "In 3 doped hafnias, the standard deviation between two or three quasi-random arrangements was 0 to 2% in the monoclinic phase's mean static permittivity, 1 to 5% in the polar one's, 18 to 39% in the tetragonal one's and 7 to 43% in e33.", "In 5 doped zirconias, the standard deviation between two or three quasi-random arrangements was 0 to 1% in the monoclinic phase's mean static permittivity, 1 to 10% in the polar one's, 2 to 7% in the tetragonal one's and 3 to 32% in e33."], "doubts": ["Some of these results are doubtful; see the notes after them."], "phases": {"polar orthorhombic (Pca2₁)": {"mean_static_permittivity": {"r²SCAN+rVV10": 24.6, "r²SCAN": 25.6, "PBEsol": 26.2, "LDA": 24.0, "HSE06": 24.3}, "static_permittivity_11_22_33": {"r²SCAN+rVV10": [21.0, 26.5, 26.3], "r²SCAN": [21.2, 27.8, 27.7], "PBEsol": [22.5, 28.7, 27.4], "LDA": [21.5, 26.4, 24.1], "HSE06": [20.3, 26.3, 26.3]}, "mean_optical_permittivity": {"r²SCAN+rVV10": 4.93, "r²SCAN": 4.88, "PBEsol": 5.36, "LDA": 5.39, "HSE06": 4.53}, "e33_C_per_m2": {"r²SCAN+rVV10": -2.06, "r²SCAN": -2.06, "PBEsol": -1.99, "LDA": -1.75, "HSE06": -1.8}, "e31_C_per_m2": {"r²SCAN+rVV10": -3.2, "r²SCAN": -3.71, "PBEsol": -3.13, "LDA": -2.09, "HSE06": -3.28}, "e32_C_per_m2": {"r²SCAN+rVV10": -2.25, "r²SCAN": -2.34, "PBEsol": -2.2, "LDA": -1.76, "HSE06": -1.96}, "e15_C_per_m2": {"r²SCAN+rVV10": -0.52, "r²SCAN": -0.62, "PBEsol": -0.53, "LDA": -0.38, "HSE06": -0.64}, "e24_C_per_m2": {"r²SCAN+rVV10": 0.6, "r²SCAN": 0.51, "PBEsol": 0.64, "LDA": 0.76, "HSE06": 0.49}, "d33_pm_per_V": {"r²SCAN+rVV10": -3.1, "r²SCAN": -3.1, "PBEsol": -3.0, "LDA": -2.7, "HSE06": -2.5}, "d31_pm_per_V": {"r²SCAN+rVV10": -8.9, "r²SCAN": -13.2, "PBEsol": -9.1, "LDA": -3.9, "HSE06": -11.6}, "d32_pm_per_V": {"r²SCAN+rVV10": -2.3, "r²SCAN": -2.3, "PBEsol": -2.4, "LDA": -2.0, "HSE06": -1.4}, "d15_pm_per_V": {"r²SCAN+rVV10": -6.3, "r²SCAN": -8.6, "PBEsol": -6.9, "LDA": -4.1, "HSE06": -9.8}, "d24_pm_per_V": {"r²SCAN+rVV10": 5.9, "r²SCAN": 4.9, "PBEsol": 7.0, "LDA": 8.2, "HSE06": 5.2}, "d33f_pm_per_V": {"r²SCAN+rVV10": -5.49, "r²SCAN": -5.58, "PBEsol": -5.57, "LDA": -4.49, "HSE06": -4.71}, "C11_C22_C33_GPa": {"r²SCAN+rVV10": [319, 396, 387], "r²SCAN": [269, 388, 384], "PBEsol": [306, 376, 369], "LDA": [390, 409, 394], "HSE06": [272, 400, 394]}, "C23_C13_C12_GPa": {"r²SCAN+rVV10": [115, 74, 112], "r²SCAN": [111, 57, 91], "PBEsol": [112, 75, 109], "LDA": [131, 113, 152], "HSE06": [120, 63, 100]}, "C44_C55_C66_GPa": {"r²SCAN+rVV10": [92, 86, 133], "r²SCAN": [88, 74, 124], "PBEsol": [85, 80, 125], "LDA": [92, 94, 139], "HSE06": [91, 68, 120]}, "Hill_bulk_and_shear_moduli_GPa": {"r²SCAN+rVV10": [187, 113], "r²SCAN": [168, 105], "PBEsol": [180, 105], "LDA": [220, 116], "HSE06": [176, 104]}, "gap_eV": {"r²SCAN+rVV10": 3.36, "r²SCAN": 3.4, "PBEsol": 2.98, "LDA": 2.99, "HSE06": 4.82}, "lattice_constants_A": {"r²SCAN+rVV10": [5.224, 4.989, 5.025], "r²SCAN": [5.252, 5.002, 5.043], "PBEsol": [5.221, 4.988, 5.023], "LDA": [5.166, 4.947, 4.976], "HSE06": [5.261, 5.003, 5.046]}, "what_explains_them_in_r²SCAN+rVV10": {"volume_per_cation_site_A3": 32.74, "density_g_per_cm3": 10.054, "by_element": {"Ti": {"coordination": 5.8, "bond_A": 2.006, "bader_charge_e": 2.36, "mean_born_charge_e": 5.23, "shift_against_O_pm_per_MV_per_cm": 1.31, "shift_against_O_pm_per_percent_of_strain": -2.2}, "Hf": {"coordination": 6.8, "bond_A": 2.127, "bader_charge_e": 2.73, "mean_born_charge_e": 5.24, "shift_against_O_pm_per_MV_per_cm": 0.79, "shift_against_O_pm_per_percent_of_strain": -1.23}, "O": {"coordination": 3.4, "bond_A": 2.113, "bader_charge_e": -1.35, "mean_born_charge_e": -2.62}}, "largest_shear_stress_that_the_held_shape_leaves_GPa": 0.7, "anions'_mean_polar_shift_A": 0.276, "effective_polar_frequency_per_cm": 293, "ions'_part_of_the_permittivity_33": {"linear": 21.5, "between fields of ±1 MV/cm": 21.5}, "with_the_ions_clamped": {"e33_C_per_m2": 0.64, "C33_GPa": 456}, "ions'_part_of_e33_C_per_m2": {"linear": -2.7, "between strains of ±0.5%": -2.7}}}, "tetragonal (P4₂/nmc)": {"mean_static_permittivity": {"r²SCAN+rVV10": 47.2, "r²SCAN": 53.1, "PBEsol": 48.0, "HSE06": 46.1}, "static_permittivity's_principal_values": {"r²SCAN+rVV10": [18.2, 53.2, 70.3], "r²SCAN": [18.1, 52.3, 88.9], "PBEsol": [19.7, 55.3, 68.8], "HSE06": [18.0, 48.2, 72.0]}, "mean_optical_permittivity": {"r²SCAN+rVV10": 4.85, "r²SCAN": 4.82, "PBEsol": 5.28, "LDA": 5.32, "HSE06": 4.51}, "gap_eV": {"r²SCAN+rVV10": 3.87, "r²SCAN": 3.8, "PBEsol": 3.43, "LDA": 3.41, "HSE06": 5.19}, "lattice_constants_A": {"r²SCAN+rVV10": [5.202, 5.029, 5.046], "r²SCAN": [5.235, 5.039, 5.058], "PBEsol": [5.189, 5.028, 5.048], "LDA": [5.121, 4.988, 5.005], "HSE06": [5.231, 5.039, 5.059]}, "share_of_Hf_and_Zr_with_eight_bonds_of_those_that_vacancies_allow": {"r²SCAN+rVV10": 0.66, "r²SCAN": 0.48, "PBEsol": 0.62, "LDA": 0.69, "HSE06": 0.45}, "no_value": {"r²SCAN+rVV10": "It's unstable against some strain, so nothing that rests on its stiffness is given.", "LDA": "It has a vibration that is unstable or too flat to judge, so nothing is given in which the ions move."}, "what_explains_them_in_r²SCAN+rVV10": {"volume_per_cation_site_A3": 33.0, "density_g_per_cm3": 9.976, "by_element": {"Ti": {"coordination": 4.4, "bond_A": 1.885, "bader_charge_e": 2.33, "mean_born_charge_e": 5.03, "shift_against_O_pm_per_MV_per_cm": 2.77}, "Hf": {"coordination": 6.5, "bond_A": 2.126, "bader_charge_e": 2.74, "mean_born_charge_e": 5.29, "shift_against_O_pm_per_MV_per_cm": 3.76}, "O": {"coordination": 3.1, "bond_A": 2.098, "bader_charge_e": -1.35, "mean_born_charge_e": -2.63}}, "largest_shear_stress_that_the_held_shape_leaves_GPa": 1.6, "anions'_mean_tetragonal_shift_along_a_b_c_A": [0.32, 0.02, 0.05], "effective_polar_frequency_per_cm": 199, "ions'_part_of_the_permittivity_33": {"linear": 65.1, "between fields of ±1 MV/cm": 85.3}}}, "monoclinic (P2₁/c)": {"mean_static_permittivity": {"r²SCAN+rVV10": 19.0, "r²SCAN": 19.4, "PBEsol": 19.9, "LDA": 19.0, "HSE06": 18.9}, "static_permittivity's_principal_values": {"r²SCAN+rVV10": [15.1, 19.9, 22.0], "r²SCAN": [15.4, 20.1, 22.5], "PBEsol": [15.8, 20.6, 23.1], "LDA": [15.1, 19.9, 22.0], "HSE06": [15.2, 19.3, 22.0]}, "mean_optical_permittivity": {"r²SCAN+rVV10": 4.77, "r²SCAN": 4.73, "PBEsol": 5.16, "LDA": 5.2, "HSE06": 4.4}, "Hill_bulk_and_shear_moduli_GPa": {"r²SCAN+rVV10": [187, 100]}, "gap_eV": {"r²SCAN+rVV10": 3.34, "r²SCAN": 3.32, "PBEsol": 2.94, "LDA": 2.96, "HSE06": 4.69}, "lattice_constants_A": {"r²SCAN+rVV10": [5.249, 5.064, 5.156], "r²SCAN": [5.284, 5.087, 5.154], "PBEsol": [5.257, 5.07, 5.15], "LDA": [5.198, 5.021, 5.116], "HSE06": [5.292, 5.099, 5.146]}, "what_explains_them_in_r²SCAN+rVV10": {"angles_deg": [90.0, 90.0, 99.3], "volume_per_cation_site_A3": 33.82, "density_g_per_cm3": 9.735, "by_element": {"Ti": {"coordination": 5.8, "bond_A": 2.01, "bader_charge_e": 2.35, "mean_born_charge_e": 5.07, "shift_against_O_pm_per_MV_per_cm": 0.8}, "Hf": {"coordination": 6.7, "bond_A": 2.122, "bader_charge_e": 2.72, "mean_born_charge_e": 5.18, "shift_against_O_pm_per_MV_per_cm": 0.51}, "O": {"coordination": 3.4, "bond_A": 2.112, "bader_charge_e": -1.34, "mean_born_charge_e": -2.58}}, "largest_shear_stress_that_the_held_shape_leaves_GPa": 0.2, "effective_polar_frequency_per_cm": 339, "ions'_part_of_the_permittivity_33": {"linear": 15.1, "between fields of ±1 MV/cm": 15.1}}}}, "changes": {"from": "HfO2, stress-free", "the polar phase's mean static permittivity": {"r²SCAN+rVV10": 3.7, "r²SCAN": 4.0, "PBEsol": 3.9, "LDA": 2.9, "HSE06": 3.5, "methods_agree_on_the_sign": "yes"}, "the polar phase's e33, in C/m²": {"r²SCAN+rVV10": -0.66, "r²SCAN": -0.79, "PBEsol": -0.65, "LDA": -0.28, "HSE06": -0.5, "methods_agree_on_the_sign": "yes"}, "the polar phase's d33 with its plane clamped, in pm/V": {"r²SCAN+rVV10": -2.07, "r²SCAN": -2.48, "PBEsol": -2.15, "LDA": -0.85, "HSE06": -1.6, "methods_agree_on_the_sign": "yes"}, "the tetragonal phase's mean static permittivity": {"r²SCAN+rVV10": -32.4, "r²SCAN": -69.0, "PBEsol": -37.4, "HSE06": -35.2, "methods_agree_on_the_sign": "yes"}, "the monoclinic phase's mean static permittivity": {"r²SCAN+rVV10": 1.7, "r²SCAN": 1.8, "PBEsol": 1.7, "LDA": 1.5, "HSE06": 1.9, "methods_agree_on_the_sign": "yes"}}, "r²SCAN+rVV10_structure_of_the_polar_phase": {"cell_A": [[10.449, 0.0, 0.0], [0.0, 9.977, 0.0], [0.0, 0.0, 10.05]], "fractional_positions": {"Ti": "0.9798 0.9956 0.9989; 0.7698 0.4930 0.7476; 0.4764 0.4994 0.4939", "Hf": "0.9836 0.9906 0.5010; 0.0155 0.7599 0.7535; 0.0164 0.7601 0.2480; 0.9813 0.4898 0.9967; 0.9855 0.4916 0.5018; 0.0150 0.2567 0.7495; 0.0148 0.2571 0.2503; 0.7663 0.9886 0.7514; 0.7668 0.9935 0.2479; 0.7364 0.7565 0.9996; 0.7355 0.7546 0.4982; 0.7664 0.4908 0.2530; 0.7319 0.2592 0.0004; 0.7356 0.2624 0.5060; 0.4861 0.9912 0.9985; 0.4852 0.9911 0.5005; 0.5151 0.7532 0.7482; 0.5168 0.7583 0.2498; 0.4833 0.4893 0.0021; 0.5192 0.2620 0.7500; 0.5167 0.2614 0.2565; 0.2666 0.9908 0.7522; 0.2666 0.9901 0.2492; 0.2324 0.7598 0.0013; 0.2331 0.7592 0.5001; 0.2676 0.4914 0.7479; 0.2640 0.4892 0.2493; 0.2339 0.2554 0.9976; 0.2365 0.2582 0.4990", "O": "0.8660 0.8529 0.8743; 0.8839 0.8527 0.6239; 0.8656 0.8543 0.3731; 0.8884 0.8595 0.1199; 0.9318 0.5872 0.8165; 0.8148 0.5862 0.5745; 0.9331 0.5907 0.3227; 0.8170 0.5890 0.0730; 0.8599 0.3586 0.8699; 0.8886 0.3563 0.6247; 0.8669 0.3540 0.3749; 0.8828 0.3516 0.1228; 0.9351 0.0866 0.8265; 0.8184 0.0906 0.5750; 0.9337 0.0886 0.3207; 0.8196 0.0863 0.0647; 0.6161 0.8857 0.8732; 0.6345 0.8872 0.6237; 0.6169 0.8954 0.3739; 0.6363 0.8924 0.1237; 0.6872 0.6465 0.8128; 0.5617 0.6483 0.5615; 0.6847 0.6613 0.3168; 0.5667 0.6592 0.0679; 0.6136 0.3908 0.8824; 0.6482 0.3927 0.6402; 0.6122 0.3999 0.3883; 0.6322 0.3951 0.1320; 0.6824 0.1547 0.8240; 0.5693 0.1595 0.5711; 0.6855 0.1636 0.3208; 0.5680 0.1580 0.0750; 0.3662 0.8528 0.8744; 0.3844 0.8522 0.6247; 0.3675 0.8537 0.3747; 0.3857 0.8550 0.1244; 0.4335 0.5878 0.8212; 0.3181 0.5879 0.5648; 0.4345 0.5867 0.3236; 0.3155 0.5892 0.0717; 0.3643 0.3533 0.8728; 0.3937 0.3630 0.6195; 0.3657 0.3567 0.3747; 0.3828 0.3518 0.1249; 0.4356 0.0888 0.8191; 0.3178 0.0894 0.5708; 0.4336 0.0901 0.3217; 0.3163 0.0869 0.0669; 0.1117 0.8986 0.8814; 0.1334 0.8952 0.6277; 0.1171 0.8950 0.3765; 0.1347 0.8924 0.1272; 0.1839 0.6612 0.8187; 0.0675 0.6602 0.5713; 0.1838 0.6600 0.3190; 0.0658 0.6569 0.0689; 0.1145 0.3934 0.8735; 0.1378 0.3929 0.6241; 0.1155 0.3941 0.3742; 0.1320 0.3880 0.1233; 0.1851 0.1613 0.8159; 0.0670 0.1599 0.5681; 0.1841 0.1608 0.3165; 0.0626 0.1472 0.0644"}}, "notes_on_the_results": {"doubts": ["In every method the tetragonal cell has distorted with the cell's own period, and only 45 to 69% of the Hf and Zr that could have eight bonds keep them. That can halve its permittivity.", "In r²SCAN+rVV10 the tetragonal cell would deform if it were wholly free, so its permittivity is only that of a held cell. The other methods weren't tested for that.", "The tetragonal phase's ions don't respond linearly to fields of ±1 MV/cm in r²SCAN+rVV10, so its linear values may hold only for much smaller ones."]}, "run_times": ["one phase's search with PET-MAD, and its r²SCAN+rVV10 relaxations in our DFT code, 3 runs (96 atoms): 252 to 694 s each on 4 vCPUs (AMD EPYC).", "one phase's search with PET-MAD, and its r²SCAN+rVV10 relaxations in our DFT code, 3 runs (96 atoms): 156 to 387 s each on 8 vCPUs (AMD EPYC).", "r²SCAN+rVV10 relaxations and responses to fields and strains, for 3 phases, in our DFT code (96 atoms): 3,261 s on 16 vCPUs (AMD EPYC).", "the phases relaxed again in r²SCAN, in our DFT code, with steps from PET-MAD (96 atoms): 364 s on 4 vCPUs (AMD EPYC).", "r²SCAN relaxations and responses to fields and strains, for 3 phases, in our DFT code (96 atoms): 1,467 s on 16 vCPUs (AMD EPYC).", "the phases relaxed again in PBEsol, in our DFT code, with steps from PET-MAD (96 atoms): 179 s on 4 vCPUs (AMD EPYC).", "PBEsol relaxations and responses to fields and strains, for 3 phases, in our DFT code (96 atoms): 2,202 s on 8 vCPUs (AMD EPYC).", "the phases relaxed again in LDA, in our DFT code, with steps from PET-MAD (96 atoms): 264 s on 4 vCPUs (AMD EPYC).", "LDA relaxations and responses to fields and strains, for 3 phases, in our DFT code (96 atoms): 2,577 s on 8 vCPUs (AMD EPYC).", "HSE06 relaxations and responses to fields and strains, for 3 phases, in our DFT code (96 atoms): 478 s on one H200."]}